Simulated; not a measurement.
{"formula": "HfCoGa", "space_group": "P-62m", "property": "surface energy and work function", "of": {"face": "(1 1 -2 1)", "terminations": ["2 Co, with 2 Hf at 0.24 Å beneath it as cut", "Co, with Ga at 0.08 Å beneath it as cut"]}, "method": {"name": "r²SCAN on a slab", "program": "dft", "known_error": "In our r²SCAN tests on four faces of Fe and Ni, work functions were 0.25 to 1.0 eV too low, and Fe's mean surface energy matched measurement; other magnets' are untested."}, "notes": ["The slab was started in the crystal's magnetic order, and no other was tried at the face.", "The surface stress is rough: in our test on one face of a metal, it went from 0.8 to 1.9 N/m with the mesh and the thickness.", "The moments are sizes, for each element's outermost atoms, however deep those lie. Each is within a sphere whose radius is about 0.4 of its atom's shortest bond, so a change in that bond at the face changes the value by that alone.", "The cut breaks 15.7 Hf–Ga (2.84 to 2.94 Å), 12.2 Hf–Co (2.67 to 2.77 Å), 8.7 Co–Ga (2.46 to 2.59 Å) and 5.2 Hf–Hf (3.23 Å) bonds per nm², for the two new faces together.", "The slab's two sides differ, so its energy and stress are their means, and any pair of numbers is in the order of the terminations.", "The slab is bare and stoichiometric. A learned potential (PET-OMat) chose its cut and starting positions, from which r²SCAN relaxed it, with its middle held. A reconstruction may have been missed, and no other thickness was tried.", "The values leave out spin–orbit coupling.", "The remaining notes are on the crystal's structure and ground state.", "r²SCAN can give a metal moments that are too large, or that the real one lacks, and can choose the wrong order."], "caution": "The crystal's structure or ground state is in some doubt; see the notes after the results.", "structure": {"cell": {"a": 6.967, "c": 3.229}, "sites": [["Hf", "3f", 0.398, 0, 0], ["Co", "1a", 0, 0, 0], ["Co", "2d", "1/3", "2/3", 0.5], ["Ga", "3g", 0.7329, 0, 0.5]], "relaxed_in": "r²SCAN", "starting_structure": "a calculated one from the Materials Project", "slab": {"atoms": 45, "thickness_A": 11.8, "surface_cell": {"a": 7.68, "b": 7.68, "gamma": 103.6}}}, "values": {"mean_surface_energy_J_per_m2": 2.01, "work_function_eV": [4.14, 4.43], "mean_tensile_surface_stress_averaged_over_directions_N_per_m": 1.7, "outer_atoms_move_out_from_slab_middle_A": [{"Co": -0.18}, {"Co": -0.15}], "moment_within_spheres_of_topmost_atoms_μB": [{"Co": 1.08}, {"Co": 1.49}], "their_moment_within_spheres_in_the_crystal_μB": [{"Co": 0.88}, {"Co": 0.9}]}, "ground_state": {"method": "r²SCAN", "program": "dft", "energy_above_hull_meV_per_atom": 0, "magnetic_order": "ferrimagnetic", "kind_of_order_is_decided_in_this_method": false}, "notes_on_the_results": {"notes": ["The remaining notes are on the crystal's structure and ground state.", "The magnetic order is undecided, since most of the net moment is that of Co spins, alone or in chains or layers, on which the other spins' couplings largely cancel, and no order was obtained that differs only in that these alternate."]}, "run_times": {"this_property": ["The learned potential PET-OMat, first guess at the structure, which DFT may not use (9 atoms): 9 s on 4 vCPUs (AMD EPYC).", "The learned potential PET-OMat, screening and relaxations of candidate slabs, 3 runs (at most 96 atoms): from 75 s (1 face) to 4.2 min (10 faces) on 16 vCPUs (AMD EPYC), summing to 7.4 min.", "r²SCAN relaxation in a fixed cell, 6 runs (spin-polarised, cell with vacuum): from 2.0 min (18 atoms, 72 k-points, 6 steps) to 13 min (45 atoms, 25 k-points, 8 steps) on 16 vCPUs (AMD EPYC), summing to 37 min.", "r²SCAN single point, 10 runs (spin-polarised): from 75 s (9 atoms, 1,496 k-points) to 18 min (45 atoms, 64 k-points, cell with vacuum) on 16 vCPUs, summing to 50 min.", "r²SCAN single point (9 atoms, 1,792 k-points, spin-polarised): 10 s on one H100 GPU.", "Together these used 25 vCPU-hours and 10 s of an H100.", "These runs were for 6 cuts of its faces together."]}}